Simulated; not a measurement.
{"formula": "Pd13As2", "space_group": "P-1", "property": "electric field gradients and quadrupole couplings", "method": {"name": "r²SCAN", "program": "dft", "known_error": "In our tests on 74 crystals, 83 quadrupole couplings of various elements lay typically 10% from the measured ones, and within 25% four times in five, though small ones can be far off."}, "notes": ["The gradients are for atoms at rest. Vzz is the tensor's principal value of largest size. A coupling is the size of eQVzz/h, for the isotope's tabulated quadrupole moment Q (Stone, IAEA, INDC(NDS)-0833, 2021). A site's number counts its element's sites in the structure's order."], "caution": "Some of these results are doubtful; see the notes after them.", "structure": {"cell": {"a": 5.05, "b": 6.537, "c": 7.532, "alpha": 68.83, "beta": 80.22, "gamma": 81.48}, "sites": [["Pd", "1a", 0, 0, 0], ["Pd", "2i", 0.0463, 0.4299, 0.7046], ["Pd", "2i", 0.2333, 0.18, 0.2107], ["Pd", "2i", 0.2498, 0.5957, 0.9455], ["Pd", "2i", 0.2577, 0.0008, 0.6411], ["Pd", "2i", 0.4512, 0.3819, 0.3949], ["Pd", "2i", 0.4879, 0.7987, 0.1397], ["As", "2i", 0.1799, 0.7869, 0.4247]], "relaxed_in": "r²SCAN", "starting_structure": "a calculated one from the Alexandria database"}, "values": {"sites": {"Pd1": {"Vzz_1e21_V_per_m2": null}, "Pd2": {"Vzz_1e21_V_per_m2": null}, "Pd3": {"Vzz_1e21_V_per_m2": null}, "Pd4": {"Vzz_1e21_V_per_m2": null}, "Pd5": {"Vzz_1e21_V_per_m2": null}, "Pd6": {"Vzz_1e21_V_per_m2": null}, "Pd7": {"Vzz_1e21_V_per_m2": null}, "As": {"Vzz_1e21_V_per_m2": -4.3, "asymmetry": 0.46, "Vzz_axis": "towards a neighbouring Pd", "isotope": "75As", "quadrupole_coupling_size_MHz": 32.3, "highest_NQR_line_MHz": 16.7}}}, "ground_state": {"method": "r²SCAN", "program": "dft", "energy_above_hull_meV_per_atom": 40, "magnetic_order": "none"}, "notes_on_the_results": {"notes": ["In 10²¹ V/m², Vzz comes out as +2.56 (asymmetry 0.26) at Pd1, +4.84 (asymmetry 0.94) at Pd2, +3.37 (asymmetry 0.48) at Pd3, +1.11 (asymmetry 0.70) at Pd4, −4.67 (asymmetry 0.65) at Pd5, +5.32 (asymmetry 0.35) at Pd6 and +5.91 (asymmetry 0.09) at Pd7. That isn't given as a value, since it's what is left of large parts that cancel, on which our codes have disagreed.", "By Löwdin's projections, As's p orbital along the axis of Vzz holds 1.12 electrons, and the two across it 1.10 each on average. These counts move charge from anions to cations, so they compare only between sites with like neighbours, and to about 0.03 electron. In our tests an imbalance of under 0.2 electron followed the gradient poorly.", "Where the asymmetry is near 1, Vzz's sign and axis say little."]}, "run_times": {"this_property": ["r²SCAN single point with electric field gradients, 2 runs (15 atoms): 24 s (420 k-points) and 48 s (880 k-points) on 16 vCPUs (AMD EPYC).", "r²SCAN single point (15 atoms, 420 k-points): 39 s on 16 vCPUs (AMD EPYC).", "Together these used 30 vCPU-minutes."]}}